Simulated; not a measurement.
{"formula": "V6RhCu", "space_group": "Pm-3", "property": "electric field gradients and quadrupole couplings", "method": {"name": "r²SCAN", "program": "dft", "known_error": "In our tests on 74 crystals, 83 quadrupole couplings of various elements lay typically 10% from the measured ones, and within 25% four times in five, though small ones can be far off."}, "notes": ["The gradients are for atoms at rest. Vzz is the tensor's principal value of largest size. A coupling is the size of eQVzz/h, for the isotope's tabulated quadrupole moment Q (Stone, IAEA, INDC(NDS)-0833, 2021)."], "caution": "Some of these results are doubtful; see the notes after them.", "values": {"sites": {"V": {"Vzz_1e21_V_per_m2": 2.95, "asymmetry": 0.98, "isotope": "51V", "quadrupole_coupling_size_MHz": 3.7, "highest_NQR_line_MHz": 0.711}, "Rh": {"Vzz_1e21_V_per_m2": 0.0}, "Cu": {"Vzz_1e21_V_per_m2": 0.0}}}, "structure": {"cell": {"a": 4.712}, "sites": [["V", "6f", 0.2506, 0, 0.5], ["Rh", "1a", 0, 0, 0], ["Cu", "1b", 0.5, 0.5, 0.5]], "relaxed_in": "r²SCAN", "starting_structure": "a calculated one, made by putting other elements into a structure from the Materials Project or the Crystallography Open Database and relaxing it with the learned potential PET-OMat"}, "ground_state": {"method": "r²SCAN", "program": "dft", "energy_above_hull_meV_per_atom": 34, "magnetic_order": "none"}, "notes_on_the_results": {"notes": ["By Löwdin's projections, V's d orbitals hold 4.02 electrons, and dxy + dx²−y² − (dxz + dyz)/2 − dz² is −0.34, with z along the axis of Vzz. These counts move charge from anions to cations, so they compare only between sites with like neighbours, and to about 0.03 electron. A positive imbalance makes Vzz more positive, but uneven p orbitals, which aren't counted, often outweigh it.", "Where the asymmetry is near 1, Vzz's sign and axis say little."]}, "run_times": {"this_property": ["r²SCAN single point with electric field gradients (8 atoms, 4,000 k-points): 12 s on 16 vCPUs (AMD EPYC).", "r²SCAN single point with electric field gradients (8 atoms, 2,000 k-points): 20 s on 4 vCPUs (AMD EPYC).", "r²SCAN single point (8 atoms, 864 k-points): 16 s on 4 vCPUs (AMD EPYC).", "Together these used 5.6 vCPU-minutes."]}}